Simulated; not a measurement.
{"formula": "C10H11Br2CuNO5S", "space_group": "P-1", "property": "refractive index and optical absorption", "method": {"name": "r²SCAN+rVV10 by independent particles, moved to HSE06's gap, without excitons, local fields, phonons or spin–orbit coupling", "program": "dft", "known_error": "We have no test on magnets, and in our tests on 54 other crystals with direct gaps over 1.2 eV, it missed the refractive index measured below the gap by 3% on average."}, "notes": ["The onsets share the error of HSE06's gap. In our tests on nine magnetic oxides of copper, HSE06's gap was always wider than the measured one, by 1.4 eV on average.", "Coordinates of k are in the reciprocal axes of the conventional cell.", "The remaining notes are on the crystal's structure and ground state.", "r²SCAN binds monovalent Cu in oxides too weakly against divalent Cu and the metal, by about 0.1 eV for each Cu atom in our test against measurement. So it makes Cu₂O unstable against CuO and Cu, though the real one is stable.", "Without a U, the gap in r²SCAN+rVV10 of a compound with moments on an open d shell can be several times too narrow.", "r²SCAN+rVV10 can choose the wrong magnetic order, or give one to a crystal that really has none."], "caution": "Some of these results are doubtful; see the notes after them.", "values": {"refractive_index_at_long_wavelengths": 1.79, "electronic_permittivity": 3.19, "refractive_index_at_589_nm": 1.83, "refractive_index_at_589_nm_by_polarisation": {"at 47° from c": 1.58, "at 16° from b": 1.9, "at 45° from c": 1.99}, "birefringence_at_long_wavelengths": 0.358, "birefringence_at_589_nm": 0.404, "abbe_number": 23, "onset_of_direct_absorption_at_1_per_μm_eV": 4.01, "onset_above_band_gap_eV": 1.09, "onset_of_direct_absorption_at_10_per_μm_eV": 4.06, "direct_absorption_at_589_nm_per_μm": 0, "efficiency_of_an_ideal_solar_cell_0.5_μm_thick_by_direct_absorption_percent": 0.8}, "structure": {"cell": {"a": 5.164, "b": 9.126, "c": 14.7, "alpha": 88.83, "beta": 90.17, "gamma": 72.66}, "sites": [["N", "2i", 0.1331, 0.0752, 0.2836], ["H", "2i", 0.0321, 0.3269, 0.456], ["H", "2i", -0.0542, 0.4311, 0.615], ["H", "2i", 0.1533, 0.4113, 0.7136], ["H", "2i", 0.1352, 0.7021, 0.7097], ["H", "2i", 0.1777, 0.1244, 0.4557], ["H", "2i", 0.2115, 0.2842, 0.3082], ["H", "2i", 0.232, 0.4596, 0.9596], ["H", "2i", 0.4085, 0.1834, 0.6026], ["H", "2i", 0.3185, -0.0126, 0.9049], ["H", "2i", 0.2938, 0.4282, 0.6041], ["H", "2i", 0.4124, 0.1386, 0.207], ["Cu", "2i", 0.035, 0.0755, 0.6733], ["C", "2i", 0.0225, 0.2214, 0.425], ["C", "2i", 0.0551, 0.2287, 0.3224], ["C", "2i", 0.1518, 0.3829, 0.6419], ["C", "2i", 0.2561, 0.2221, 0.9391], ["C", "2i", 0.3235, 0.3572, 0.9216], ["C", "2i", 0.3233, 0.0469, 0.2239], ["C", "2i", 0.3563, 0.7729, 0.1959], ["C", "2i", 0.372, 0.0919, 0.891], ["C", "2i", 0.4351, 0.9074, 0.1764], ["C", "2i", 0.4887, 0.6423, 0.1443], ["O", "2i", 0.1801, 0.7645, 0.2559], ["O", "2i", 0.2325, 0.2193, 0.6332], ["O", "2i", 0.2883, 0.8482, 0.4519], ["O", "2i", 0.3262, 0.9242, 0.6084], ["O", "2i", 0.5028, 0.6555, 0.5691], ["S", "2i", 0.298, 0.7992, 0.5483], ["Br", "2i", 0.002, 0.7771, 0.9688], ["Br", "2i", 0.3872, 0.4613, 0.166]], "relaxed_in": "r²SCAN+rVV10", "starting_structure": "a measured one from the Crystallography Open Database"}, "ground_state": {"method": "r²SCAN+rVV10", "program": "dft", "energy_above_hull_meV_per_atom": 284, "magnetic_order": "ferromagnetic", "kind_of_order_is_decided_in_this_method": false}, "notes_on_the_results": {"notes": ["Every transition is moved up by 1.56 eV, which makes the least direct gap 2.94 eV, as in HSE06. The band gap in HSE06 is 2.92 eV, and without phonons nothing is absorbed between the two.", "The transition across r²SCAN+rVV10's least direct gap, at the zone-boundary point k = (0, 0.5, 0.5), is forbidden or nearly so: its Kane energy 2|p|²/m is under 0.01 eV. The first transition at that point whose mean Kane energy is 1 eV or more lies 2.21 eV higher.", "Direct absorption that is under 1 per μm, but can still matter in a thick piece, begins at the least direct gap of 2.94 eV.", "Some polarisation reaches 1 per μm at 3.98 eV, and at 4.13 eV all of them do, a spread of 0.15 eV. The first polarisation lies at 16° from c and the last at 20° from a, 90° apart.", "Up to 10 eV, the mean ε₂, smoothed by 0.1 eV, has 6 peaks, of which the lowest in energy and the most prominent are 2.0 at 4.2 eV, 2.8 at 5.2 eV, 2.0 at 5.8 eV and 3.9 at 6.7 eV.", "Sunlight (AM1.5G) offers 2.4 mA/cm² above the band gap of 2.92 eV, of which a film 500 nm thick on a mirror, with no reflection at its front, absorbs 0.3. With only the radiative loss of a perfect absorber with that gap, a film's efficiency would be 0.8%. That is as uncertain as the absorption near the edge.", "The shift exceeds the gap that it corrects, so the strength of the absorption near the edge is uncertain. Where that absorption is strong, the index is uncertain too, even at long wavelengths. In a magnet one shift for all transitions is crude, and those within an ion's own shell, which colour many such crystals, are missing. Local fields, which are strong in a molecule or a molecular ion, would lower the index most along its bonds, and can halve the birefringence, though they hardly changed a carbonate's.", "The remaining notes are on the crystal's structure and ground state.", "Its volume ends 6% smaller than in the measured structure from which it began. The calculation leaves out thermal and zero-point expansion.", "The magnetic order is undecided, since the lowest states are too close to rank with confidence."]}, "run_times": {"this_property": ["HSE06 single point with band energies (62 atoms, 16 k-points, bands at 4 k-points, spin-polarised): 1.9 min on 32 vCPUs (Intel Xeon).", "r²SCAN+rVV10 single point with independent-particle optics (62 atoms, 64 k-points, 282 bands, k·p interpolation between the k-points, spin-polarised): 2.3 min on 16 vCPUs (AMD EPYC).", "r²SCAN+rVV10 single point with independent-particle optics (62 atoms, 64 k-points, 1 k-point for the optics, 75 empty bands, spin-polarised): 4.6 min on 16 vCPUs (Intel Xeon).", "Together these used 2.8 vCPU-hours."]}}